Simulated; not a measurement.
{"material": "amorphous Al₀.₅Y₀.₅O₁.₀₉N₀.₂₇ on 4H-SiC", "family": "amorphous insulators on GaN and silicon carbide", "design": {"channel": "4H-SiC", "host": "Al", "guest": "Y", "share": 0.5, "nitrogen": 0.2}, "what": "one periodic stack of amorphous Al₀.₅Y₀.₅O₁.₀₉N₀.₂₇ and 4H-SiC(0001), with two interfaces", "formula": "Al22Y22C120H24N14O57Si120", "method": "Quenched from the melt with the learned potential PET-MAD, and partly relaxed in r²SCAN with the channel's inner planes held. The barriers use this stack's line-up, HSE06 edges for the channel, and dielectric-dependent PBE0 edges for the vibrating glass. The channel is two mirrored halves, whose backs are capped with hydrogen and face each other across a gap.", "check_against_measurements": {"summary": "Barriers for holes were compared with 18 photoemission values from three groups, mostly of simple oxides on GaN. A change of insulator within one group's values was 0.63 eV off, against 1.03 eV for predicting no change, but among the metal oxides alone it was hardly better than predicting no change. Barriers for electrons failed the same check (1.6 eV off, no better than no change), and oxynitrides, the interface's own dipole and the other properties are unchecked.", "properties": {"barrier for holes": {"bar": "missed, with an error in a change of 0.63 eV, where 0.5 was allowed and predicting no change gives 1.03", "least_change_taken_as_resolved": "0.65 eV"}}, "failed": {"barrier for electrons": "an error in a change of 1.63 eV, against a bar of 0.50 and 1.60 for predicting no change"}}, "known_limit": "Against 12 measured cases on GaN and SiC, ten of this method's conduction edges were within about 0.8 eV, as often high as low. MgO's was about 3 eV too low, and that of an oxide of Al and Ti 1.5 eV too high. So a change in the barrier for electrons between insulators was no better than predicting none.", "caveats": ["By our own rule, a cell is partly crystallised if its cations' strongest Bragg peak is over half a perfect crystal's. Glassy ones have 0.15 to 0.4 of it, and some lie between.", "The hybrid's gaps of these glasses can miss those of real films by about 2 eV either way. Silica's is 9.9 eV against a measured 8.9 (Afanas'ev and Stesmans, 2000), and MgO's barriers on GaN are 2.3 eV for holes and 0.1 for electrons, against a measured 1.2 and 2.8 (Supardan and colleagues, 2019)."], "against_photoemission": "This very pair wasn't compared. In the check's Al₂O₃ on 4H-SiC, the insulator's conduction edge over the channel's valence edge is 0.82 eV below one group's measured value, and the barrier for holes is 0.71 eV above one group's measured value. In the check's Al₂Hf₂O₇ on 4H-SiC, the insulator's conduction edge over the channel's valence edge is 0.24 eV below one group's measured value, and the barrier for holes is 1.01 eV above one group's measured value. Nitrogen moves the valence edge, and this design may miss by another amount.", "quench_ps": 13.8, "partly_crystallised": false, "strongest_bragg_peak_of_the_cations": 0.341, "barriers_ev": {"electrons": -0.487, "holes": 2.226}, "r2scan_gap_at_one_k_point_ev": 1.838, "largest_force_left_ev_angstrom": 0.073, "structure_from_learned_potential": {"lattice_angstrom": [[9.228, 5.328, 0.0], [-9.228, 5.328, 0.0], [0.0, 0.0, 46.659]], "sites_fractional": [["Si", 0.0016, 0.5042, 0.5894], ["Si", 0.1652, 0.8393, 0.5879], ["Si", 0.9946, 0.9958, 0.5835], ["Si", 0.1696, 0.3441, 0.5864], ["Si", 0.3371, 0.6719, 0.5897], ["Si", 0.3328, 0.1719, 0.5898], ["Si", 0.5085, 0.5052, 0.5872], ["Si", 0.6683, 0.8356, 0.588], ["Si", 0.5026, 0.0037, 0.5885], ["Si", 0.6643, 0.3312, 0.5878], ["Si", 0.8351, 0.6734, 0.5852], ["Si", 0.8375, 0.1679, 0.5886], ["C", 0.1688, 0.6707, 0.5759], ["C", 0.3345, 0.0043, 0.5753], ["C", 0.1649, 0.1706, 0.5746], ["C", 0.3397, 0.5074, 0.5746], ["C", 0.5003, 0.8359, 0.5749], ["C", 0.5002, 0.3345, 0.5741], ["C", 0.6688, 0.6714, 0.5728], ["C", 0.831, 0.0016, 0.573], ["C", 0.6697, 0.168, 0.5747], ["C", 0.8334, 0.5015, 0.5752], ["C", 0.0024, 0.8342, 0.5715], ["C", 0.0001, 0.3383, 0.5742], ["Si", 0.1672, 0.6672, 0.5343], ["Si", 0.3336, 0.0009, 0.5341], ["Si", 0.1669, 0.1678, 0.5336], ["Si", 0.3348, 0.5019, 0.5337], ["Si", 0.4995, 0.8335, 0.534], ["Si", 0.4998, 0.3332, 0.5337], ["Si", 0.6667, 0.6675, 0.533], ["Si", 0.8321, 0.0003, 0.533], ["Si", 0.6671, 0.1666, 0.5339], ["Si", 0.8333, 0.4997, 0.5339], ["Si", 0.0007, 0.8331, 0.5322], ["Si", 0.9994, 0.3341, 0.5336], ["C", 0.1667, 0.5, 0.52], ["C", 0.3333, 0.8333, 0.52], ["C", 0.1667, 1.0, 0.52], ["C", 0.3333, 0.3333, 0.52], ["C", 0.5, 0.6667, 0.52], ["C", 0.5, 0.1667, 0.52], ["C", 0.6667, 0.5, 0.52], ["C", 0.8333, 0.8333, 0.52], ["C", 0.6667, 1.0, 0.52], ["C", 0.8333, 0.3333, 0.52], ["C", 0.0, 0.6667, 0.52], ["C", 0.0, 0.1667, 0.52], ["Si", 0.1667, 0.5, 0.4794], ["Si", 0.3333, 0.8333, 0.4794], ["Si", 0.1667, 1.0, 0.4794], ["Si", 0.3333, 0.3333, 0.4794], ["Si", 0.5, 0.6667, 0.4794], ["Si", 0.5, 0.1667, 0.4794], ["Si", 0.6667, 0.5, 0.4794], ["Si", 0.8333, 0.8333, 0.4794], ["Si", 0.6667, 1.0, 0.4794], ["Si", 0.8333, 0.3333, 0.4794], ["Si", 0.0, 0.6667, 0.4794], ["Si", 0.0, 0.1667, 0.4794], ["C", 0.1667, 0.6667, 0.4659], ["C", 0.3333, 0.0, 0.4659], ["C", 0.1667, 0.1667, 0.4659], ["C", 0.3333, 0.5, 0.4659], ["C", 0.5, 0.8333, 0.4659], ["C", 0.5, 0.3333, 0.4659], ["C", 0.6667, 0.6667, 0.4659], ["C", 0.8333, 0.0, 0.4659], ["C", 0.6667, 0.1667, 0.4659], ["C", 0.8333, 0.5, 0.4659], ["C", 0.0, 0.8333, 0.4659], ["C", 0.0, 0.3333, 0.4659], ["Si", 0.1667, 0.6667, 0.4254], ["Si", 0.3333, 0.0, 0.4254], ["Si", 0.1667, 0.1667, 0.4254], ["Si", 0.3333, 0.5, 0.4254], ["Si", 0.5, 0.8333, 0.4254], ["Si", 0.5, 0.3333, 0.4254], ["Si", 0.6667, 0.6667, 0.4254], ["Si", 0.8333, 0.0, 0.4254], ["Si", 0.6667, 0.1667, 0.4254], ["Si", 0.8333, 0.5, 0.4254], ["Si", 0.0, 0.8333, 0.4254], ["Si", 0.0, 0.3333, 0.4254], ["C", 1.0, 0.5, 0.4121], ["C", 0.1667, 0.8333, 0.4121], ["C", 0.0, 0.0, 0.4121], ["C", 0.1667, 0.3333, 0.4121], ["C", 0.3333, 0.6667, 0.4121], ["C", 0.3333, 0.1667, 0.4121], ["C", 0.5, 0.5, 0.4121], ["C", 0.6667, 0.8333, 0.4121], ["C", 0.5, 1.0, 0.4121], ["C", 0.6667, 0.3333, 0.4121], ["C", 0.8333, 0.6667, 0.4121], ["C", 0.8333, 0.1667, 0.4121], ["Si", 1.0, 0.5, 0.3715], ["Si", 0.1667, 0.8333, 0.3715], ["Si", 0.0, 0.0, 0.3715], ["Si", 0.1667, 0.3333, 0.3715], ["Si", 0.3333, 0.6667, 0.3715], ["Si", 0.3333, 0.1667, 0.3715], ["Si", 0.5, 0.5, 0.3715], ["Si", 0.6667, 0.8333, 0.3715], ["Si", 0.5, 1.0, 0.3715], ["Si", 0.6667, 0.3333, 0.3715], ["Si", 0.8333, 0.6667, 0.3715], ["Si", 0.8333, 0.1667, 0.3715], ["C", 0.1667, 0.6667, 0.358], ["C", 0.3333, 0.0, 0.358], ["C", 0.1667, 0.1667, 0.358], ["C", 0.3333, 0.5, 0.358], ["C", 0.5, 0.8333, 0.358], ["C", 0.5, 0.3333, 0.358], ["C", 0.6667, 0.6667, 0.358], ["C", 0.8333, 0.0, 0.358], ["C", 0.6667, 0.1667, 0.358], ["C", 0.8333, 0.5, 0.358], ["C", 0.0, 0.8333, 0.358], ["C", 0.0, 0.3333, 0.358], ["H", 0.1667, 0.6667, 0.335], ["H", 0.3333, 0.0, 0.335], ["H", 0.1667, 0.1667, 0.335], ["H", 0.3333, 0.5, 0.335], ["H", 0.5, 0.8333, 0.335], ["H", 0.5, 0.3333, 0.335], ["H", 0.6667, 0.6667, 0.335], ["H", 0.8333, 0.0, 0.335], ["H", 0.6667, 0.1667, 0.335], ["H", 0.8333, 0.5, 0.335], ["H", 0.0, 0.8333, 0.335], ["H", 0.0, 0.3333, 0.335], ["Si", 0.0007, 0.5054, 0.9969], ["Si", 0.1694, 0.8387, 0.9998], ["Si", 0.0, 0.0071, 0.9986], ["Si", 0.1685, 0.3427, 0.0004], ["Si", 0.3326, 0.6666, 0.0003], ["Si", 0.3338, 0.1726, 0.9984], ["Si", 0.5047, 0.5032, 0.0017], ["Si", 0.6653, 0.8342, 0.0002], ["Si", 0.504, 0.0036, 0.0001], ["Si", 0.666, 0.3389, 0.9988], ["Si", 0.8347, 0.6734, 0.9987], ["Si", 0.8339, 0.1727, 0.0022], ["C", 0.1665, 0.6693, 0.0128], ["C", 0.3358, 0.0053, 0.013], ["C", 0.1661, 0.1718, 0.0124], ["C", 0.3365, 0.5034, 0.0143], ["C", 0.4998, 0.8342, 0.0133], ["C", 0.5006, 0.3351, 0.0138], ["C", 0.6693, 0.6717, 0.0139], ["C", 0.8324, 0.0022, 0.0134], ["C", 0.6675, 0.1729, 0.0137], ["C", 0.8345, 0.5048, 0.012], ["C", 0.0019, 0.8403, 0.0125], ["C", 0.001, 0.3402, 0.0134], ["Si", 0.1662, 0.6668, 0.0535], ["Si", 0.3337, 0.0011, 0.0535], ["Si", 0.1664, 0.1672, 0.0534], ["Si", 0.3338, 0.5004, 0.0543], ["Si", 0.4998, 0.8332, 0.0539], ["Si", 0.5, 0.333, 0.054], ["Si", 0.6674, 0.6676, 0.0541], ["Si", 0.8333, 0.9998, 0.054], ["Si", 0.6665, 0.1682, 0.054], ["Si", 0.8338, 0.5008, 0.053], ["Si", 0.0003, 0.8348, 0.0534], ["Si", 0.0003, 0.3352, 0.0539], ["C", 0.1667, 0.5, 0.0673], ["C", 0.3333, 0.8333, 0.0673], ["C", 0.1667, 1.0, 0.0673], ["C", 0.3333, 0.3333, 0.0673], ["C", 0.5, 0.6667, 0.0673], ["C", 0.5, 0.1667, 0.0673], ["C", 0.6667, 0.5, 0.0673], ["C", 0.8333, 0.8333, 0.0673], ["C", 0.6667, 1.0, 0.0673], ["C", 0.8333, 0.3333, 0.0673], ["C", 0.0, 0.6667, 0.0673], ["C", 0.0, 0.1667, 0.0673], ["Si", 0.1667, 0.5, 0.1079], ["Si", 0.3333, 0.8333, 0.1079], ["Si", 0.1667, 1.0, 0.1079], ["Si", 0.3333, 0.3333, 0.1079], ["Si", 0.5, 0.6667, 0.1079], ["Si", 0.5, 0.1667, 0.1079], ["Si", 0.6667, 0.5, 0.1079], ["Si", 0.8333, 0.8333, 0.1079], ["Si", 0.6667, 1.0, 0.1079], ["Si", 0.8333, 0.3333, 0.1079], ["Si", 0.0, 0.6667, 0.1079], ["Si", 0.0, 0.1667, 0.1079], ["C", 0.1667, 0.6667, 0.1214], ["C", 0.3333, 0.0, 0.1214], ["C", 0.1667, 0.1667, 0.1214], ["C", 0.3333, 0.5, 0.1214], ["C", 0.5, 0.8333, 0.1214], ["C", 0.5, 0.3333, 0.1214], ["C", 0.6667, 0.6667, 0.1214], ["C", 0.8333, 0.0, 0.1214], ["C", 0.6667, 0.1667, 0.1214], ["C", 0.8333, 0.5, 0.1214], ["C", 0.0, 0.8333, 0.1214], ["C", 0.0, 0.3333, 0.1214], ["Si", 0.1667, 0.6667, 0.1619], ["Si", 0.3333, 0.0, 0.1619], ["Si", 0.1667, 0.1667, 0.1619], ["Si", 0.3333, 0.5, 0.1619], ["Si", 0.5, 0.8333, 0.1619], ["Si", 0.5, 0.3333, 0.1619], ["Si", 0.6667, 0.6667, 0.1619], ["Si", 0.8333, 0.0, 0.1619], ["Si", 0.6667, 0.1667, 0.1619], ["Si", 0.8333, 0.5, 0.1619], ["Si", 0.0, 0.8333, 0.1619], ["Si", 0.0, 0.3333, 0.1619], ["C", 1.0, 0.5, 0.1753], ["C", 0.1667, 0.8333, 0.1753], ["C", 0.0, 0.0, 0.1753], ["C", 0.1667, 0.3333, 0.1753], ["C", 0.3333, 0.6667, 0.1753], ["C", 0.3333, 0.1667, 0.1753], ["C", 0.5, 0.5, 0.1753], ["C", 0.6667, 0.8333, 0.1753], ["C", 0.5, 1.0, 0.1753], ["C", 0.6667, 0.3333, 0.1753], ["C", 0.8333, 0.6667, 0.1753], ["C", 0.8333, 0.1667, 0.1753], ["Si", 1.0, 0.5, 0.2159], ["Si", 0.1667, 0.8333, 0.2159], ["Si", 0.0, 0.0, 0.2159], ["Si", 0.1667, 0.3333, 0.2159], ["Si", 0.3333, 0.6667, 0.2159], ["Si", 0.3333, 0.1667, 0.2159], ["Si", 0.5, 0.5, 0.2159], ["Si", 0.6667, 0.8333, 0.2159], ["Si", 0.5, 1.0, 0.2159], ["Si", 0.6667, 0.3333, 0.2159], ["Si", 0.8333, 0.6667, 0.2159], ["Si", 0.8333, 0.1667, 0.2159], ["C", 0.1667, 0.6667, 0.2294], ["C", 0.3333, 0.0, 0.2294], ["C", 0.1667, 0.1667, 0.2294], ["C", 0.3333, 0.5, 0.2294], ["C", 0.5, 0.8333, 0.2294], ["C", 0.5, 0.3333, 0.2294], ["C", 0.6667, 0.6667, 0.2294], ["C", 0.8333, 0.0, 0.2294], ["C", 0.6667, 0.1667, 0.2294], ["C", 0.8333, 0.5, 0.2294], ["C", 0.0, 0.8333, 0.2294], ["C", 0.0, 0.3333, 0.2294], ["H", 0.1667, 0.6667, 0.2523], ["H", 0.3333, 0.0, 0.2523], ["H", 0.1667, 0.1667, 0.2523], ["H", 0.3333, 0.5, 0.2523], ["H", 0.5, 0.8333, 0.2523], ["H", 0.5, 0.3333, 0.2523], ["H", 0.6667, 0.6667, 0.2523], ["H", 0.8333, 0.0, 0.2523], ["H", 0.6667, 0.1667, 0.2523], ["H", 0.8333, 0.5, 0.2523], ["H", 0.0, 0.8333, 0.2523], ["H", 0.0, 0.3333, 0.2523], ["N", 0.1441, 0.318, 0.6804], ["O", 0.6708, 0.8391, 0.9638], ["Al", 0.5265, 0.3905, 0.7613], ["O", 0.522, 0.505, 0.9668], ["O", 0.5917, 0.9388, 0.7031], ["Al", 0.3578, 0.7573, 0.8257], ["O", 0.1711, 0.3654, 0.9654], ["Al", 0.5015, 0.9083, 0.7702], ["O", 0.0447, 0.9928, 0.7836], ["N", 0.7891, 0.3716, 0.6822], ["O", 0.8833, 0.1767, 0.7241], ["O", 0.6659, 0.8352, 0.6227], ["O", 0.9302, 0.5136, 0.8441], ["O", 0.8552, 0.1692, 0.6236], ["Al", 0.5828, 0.4459, 0.7079], ["O", 0.4974, 0.7057, 0.8251], ["O", 0.8635, 0.9074, 0.7373], ["O", 0.7121, 0.6259, 0.6974], ["N", 0.7471, 0.9715, 0.8596], ["O", 0.3609, 0.9054, 0.6727], ["Al", 0.7911, 0.5763, 0.7651], ["O", 0.1501, 0.2517, 0.7466], ["Y", 0.362, 0.0063, 0.9389], ["O", 0.0079, 0.5091, 0.6253], ["N", 0.4906, 0.9325, 0.8103], ["Y", 0.4737, 0.158, 0.6539], ["Al", 0.2983, 0.7869, 0.8924], ["N", 0.473, 0.9595, 0.8954], ["Al", 0.5102, 0.6242, 0.7915], ["Al", 0.5267, 0.1545, 0.8835], ["N", 0.0035, 0.5065, 0.9594], ["Y", 0.9937, 0.6915, 0.9356], ["O", 0.0306, 0.2985, 0.795], ["O", 0.1608, 0.5485, 0.7544], ["O", 0.6564, 0.3221, 0.6232], ["Al", 0.9815, 0.837, 0.6423], ["O", 0.656, 0.0892, 0.7661], ["Y", 0.183, 0.2247, 0.933], ["O", 0.4624, 0.1182, 0.7134], ["O", 0.7923, 0.9152, 0.8042], ["Y", 0.8767, 0.1049, 0.7682], ["Al", 0.3395, 0.0651, 0.7443], ["Al", 0.839, 0.4209, 0.8737], ["O", 0.4398, 0.6468, 0.686], ["O", 0.8291, 0.1641, 0.967], ["Y", 0.2432, 0.4533, 0.7212], ["Y", 0.1711, 0.7061, 0.6563], ["O", 0.3406, 0.6762, 0.6265], ["Al", 0.496, 0.3432, 0.944], ["Al", 0.1631, 0.7077, 0.7432], ["O", 0.457, 0.456, 0.732], ["N", 0.3439, 0.8829, 0.7464], ["Al", 0.6509, 0.895, 0.8273], ["Y", 0.2081, 0.2293, 0.7903], ["Al", 0.0742, 0.6764, 0.8342], ["Y", 0.9425, 0.3293, 0.6562], ["O", 0.5151, 0.0013, 0.9657], ["Y", 0.1845, 0.9944, 0.8654], ["Y", 0.8166, 0.3064, 0.933], ["Y", 0.534, 0.8539, 0.6532], ["Al", 0.8158, 0.0069, 0.9507], ["Al", 0.6638, 0.0194, 0.8876], ["O", 0.867, 0.5082, 0.9058], ["Y", 0.478, 0.6363, 0.9361], ["N", 0.6923, 0.4206, 0.7393], ["O", 0.53, 0.7568, 0.7638], ["Y", 0.6302, 0.7598, 0.7202], ["O", 0.0212, 0.9714, 0.6707], ["O", 0.1728, 0.8426, 0.9647], ["O", 0.7907, 0.0509, 0.9159], ["N", 0.9801, 0.7005, 0.7543], ["Y", 0.1211, 0.1555, 0.6412], ["O", 0.2471, 0.7624, 0.855], ["Al", 0.9594, 0.9321, 0.8173], ["N", 0.4084, 0.2011, 0.7751], ["O", 0.2749, 0.6359, 0.9128], ["O", 0.9774, 0.9678, 0.6179], ["O", 0.3275, 0.6467, 0.9652], ["O", 0.509, 0.0075, 0.6239], ["O", 0.4214, 0.1407, 0.8521], ["O", 0.0765, 0.0926, 0.8372], ["O", 0.1752, 0.3641, 0.6215], ["O", 0.046, 0.3367, 0.9153], ["O", 0.8409, 0.6916, 0.6201], ["O", 0.0308, 0.8192, 0.8324], ["Y", 0.0373, 0.1028, 0.7088], ["O", 0.5025, 0.3733, 0.6745], ["Al", 0.1508, 0.4945, 0.9403], ["Y", 0.3652, 0.473, 0.6534], ["N", 0.3253, 0.178, 0.6262], ["O", 0.6563, 0.341, 0.9631], ["O", 0.4014, 0.4155, 0.921], ["O", 0.1001, 0.0836, 0.8955], ["O", 0.8384, 0.6853, 0.9642], ["Y", 0.7213, 0.513, 0.6495], ["Al", 0.0075, 0.8864, 0.7524], ["Al", 0.1589, 0.4816, 0.7886], ["O", 0.3259, 0.4767, 0.7911], ["O", 0.142, 0.8392, 0.6234], ["O", 0.1775, 0.85, 0.9038], ["O", 0.9846, 0.023, 0.9626], ["N", 0.3362, 0.1842, 0.9618], ["N", 0.7261, 0.2286, 0.8791], ["Al", 0.4219, 0.9318, 0.7084], ["O", 0.1837, 0.6359, 0.8093], ["N", 0.6337, 0.5532, 0.7847], ["Y", 0.9612, 0.1486, 0.8745], ["O", 0.1398, 0.6558, 0.7056], ["Y", 0.5303, 0.155, 0.8105], ["Y", 0.7074, 0.2173, 0.721], ["Y", 0.9037, 0.5864, 0.7064], ["O", 0.5309, 0.5155, 0.6221], ["O", 0.1616, 0.001, 0.7318], ["O", 0.9615, 0.6924, 0.6656], ["O", 0.501, 0.2263, 0.915]]}, "structure_after_r2scan": {"lattice_angstrom": [[9.228, 5.328, 0.0], [-9.228, 5.328, 0.0], [0.0, 0.0, 46.659]], "sites_fractional": [["Si", 0.0002, 0.4998, 0.5891], ["Si", 0.1645, 0.8346, 0.5878], ["Si", 0.9927, 0.9903, 0.5837], ["Si", 0.1682, 0.3395, 0.5869], ["Si", 0.336, 0.6675, 0.5896], ["Si", 0.3327, 0.1682, 0.5897], ["Si", 0.5084, 0.5016, 0.5874], ["Si", 0.668, 0.8321, 0.5876], ["Si", 0.5023, 0.9992, 0.5882], ["Si", 0.6636, 0.327, 0.5875], ["Si", 0.8335, 0.6685, 0.5852], ["Si", 0.8366, 0.1635, 0.5882], ["C", 0.168, 0.667, 0.5759], ["C", 0.334, 0.0006, 0.5754], ["C", 0.1638, 0.1664, 0.575], ["C", 0.3384, 0.5029, 0.575], ["C", 0.4996, 0.832, 0.5747], ["C", 0.4997, 0.3315, 0.5741], ["C", 0.6681, 0.6678, 0.5728], ["C", 0.8309, 0.9982, 0.5728], ["C", 0.669, 0.1643, 0.5745], ["C", 0.8324, 0.4977, 0.575], ["C", 0.0013, 0.83, 0.5716], ["C", 0.9999, 0.3349, 0.5743], ["Si", 0.1671, 0.6667, 0.5342], ["Si", 0.3335, 0.0002, 0.5342], ["Si", 0.1665, 0.167, 0.5337], ["Si", 0.3346, 0.5011, 0.5339], ["Si", 0.4995, 0.8328, 0.5339], ["Si", 0.4996, 0.3326, 0.5337], ["Si", 0.6666, 0.6669, 0.533], ["Si", 0.8321, 0.9997, 0.533], ["Si", 0.6671, 0.166, 0.5338], ["Si", 0.8331, 0.499, 0.5338], ["Si", 0.0004, 0.8324, 0.5322], ["Si", 0.9995, 0.3336, 0.5337], ["C", 0.1667, 0.5, 0.52], ["C", 0.3333, 0.8333, 0.52], ["C", 0.1667, 1.0, 0.52], ["C", 0.3333, 0.3333, 0.52], ["C", 0.5, 0.6667, 0.52], ["C", 0.5, 0.1667, 0.52], ["C", 0.6667, 0.5, 0.52], ["C", 0.8333, 0.8333, 0.52], ["C", 0.6667, 1.0, 0.52], ["C", 0.8333, 0.3333, 0.52], ["C", 0.0, 0.6667, 0.52], ["C", 0.0, 0.1667, 0.52], ["Si", 0.1667, 0.5, 0.4794], ["Si", 0.3333, 0.8333, 0.4794], ["Si", 0.1667, 1.0, 0.4794], ["Si", 0.3333, 0.3333, 0.4794], ["Si", 0.5, 0.6667, 0.4794], ["Si", 0.5, 0.1667, 0.4794], ["Si", 0.6667, 0.5, 0.4794], ["Si", 0.8333, 0.8333, 0.4794], ["Si", 0.6667, 1.0, 0.4794], ["Si", 0.8333, 0.3333, 0.4794], ["Si", 0.0, 0.6667, 0.4794], ["Si", 0.0, 0.1667, 0.4794], ["C", 0.1667, 0.6667, 0.4659], ["C", 0.3333, 0.0, 0.4659], ["C", 0.1667, 0.1667, 0.4659], ["C", 0.3333, 0.5, 0.4659], ["C", 0.5, 0.8333, 0.4659], ["C", 0.5, 0.3333, 0.4659], ["C", 0.6667, 0.6667, 0.4659], ["C", 0.8333, 0.0, 0.4659], ["C", 0.6667, 0.1667, 0.4659], ["C", 0.8333, 0.5, 0.4659], ["C", 0.0, 0.8333, 0.4659], ["C", 0.0, 0.3333, 0.4659], ["Si", 0.1667, 0.6667, 0.4254], ["Si", 0.3333, 0.0, 0.4254], ["Si", 0.1667, 0.1667, 0.4254], ["Si", 0.3333, 0.5, 0.4254], ["Si", 0.5, 0.8333, 0.4254], ["Si", 0.5, 0.3333, 0.4254], ["Si", 0.6667, 0.6667, 0.4254], ["Si", 0.8333, 0.0, 0.4254], ["Si", 0.6667, 0.1667, 0.4254], ["Si", 0.8333, 0.5, 0.4254], ["Si", 0.0, 0.8333, 0.4254], ["Si", 0.0, 0.3333, 0.4254], ["C", 1.0, 0.5, 0.4121], ["C", 0.1667, 0.8333, 0.4121], ["C", 0.0, 0.0, 0.4121], ["C", 0.1667, 0.3333, 0.4121], ["C", 0.3333, 0.6667, 0.4121], ["C", 0.3333, 0.1667, 0.4121], ["C", 0.5, 0.5, 0.4121], ["C", 0.6667, 0.8333, 0.4121], ["C", 0.5, 1.0, 0.4121], ["C", 0.6667, 0.3333, 0.4121], ["C", 0.8333, 0.6667, 0.4121], ["C", 0.8333, 0.1667, 0.4121], ["Si", 1.0, 0.5, 0.3715], ["Si", 0.1667, 0.8333, 0.3715], ["Si", 0.0, 0.0, 0.3715], ["Si", 0.1667, 0.3333, 0.3715], ["Si", 0.3333, 0.6667, 0.3715], ["Si", 0.3333, 0.1667, 0.3715], ["Si", 0.5, 0.5, 0.3715], ["Si", 0.6667, 0.8333, 0.3715], ["Si", 0.5, 1.0, 0.3715], ["Si", 0.6667, 0.3333, 0.3715], ["Si", 0.8333, 0.6667, 0.3715], ["Si", 0.8333, 0.1667, 0.3715], ["C", 0.1667, 0.6667, 0.358], ["C", 0.3333, 0.0, 0.358], ["C", 0.1667, 0.1667, 0.358], ["C", 0.3333, 0.5, 0.358], ["C", 0.5, 0.8333, 0.358], ["C", 0.5, 0.3333, 0.358], ["C", 0.6667, 0.6667, 0.358], ["C", 0.8333, 0.0, 0.358], ["C", 0.6667, 0.1667, 0.358], ["C", 0.8333, 0.5, 0.358], ["C", 0.0, 0.8333, 0.358], ["C", 0.0, 0.3333, 0.358], ["H", 0.1667, 0.6667, 0.335], ["H", 0.3333, 0.0, 0.335], ["H", 0.1667, 0.1667, 0.335], ["H", 0.3333, 0.5, 0.335], ["H", 0.5, 0.8333, 0.335], ["H", 0.5, 0.3333, 0.335], ["H", 0.6667, 0.6667, 0.335], ["H", 0.8333, 0.0, 0.335], ["H", 0.6667, 0.1667, 0.335], ["H", 0.8333, 0.5, 0.335], ["H", 0.0, 0.8333, 0.335], ["H", 0.0, 0.3333, 0.335], ["Si", 0.9984, 0.4999, 0.9971], ["Si", 0.1669, 0.8337, 0.9998], ["Si", 0.9982, 0.0029, 0.9989], ["Si", 0.1676, 0.3391, 0.0004], ["Si", 0.332, 0.6638, 0.0004], ["Si", 0.3317, 0.1674, 0.9984], ["Si", 0.5028, 0.4987, 0.0017], ["Si", 0.6629, 0.8297, 0.0005], ["Si", 0.5026, 0.0003, 0.0001], ["Si", 0.6639, 0.3349, 0.999], ["Si", 0.8327, 0.6691, 0.9985], ["Si", 0.8322, 0.1679, 0.0021], ["C", 0.1649, 0.6654, 0.0126], ["C", 0.3337, 0.0007, 0.0128], ["C", 0.1649, 0.1685, 0.0123], ["C", 0.3354, 0.5002, 0.0142], ["C", 0.4985, 0.8316, 0.0134], ["C", 0.4986, 0.3311, 0.0138], ["C", 0.6675, 0.6675, 0.0137], ["C", 0.8307, 0.9984, 0.0135], ["C", 0.6665, 0.1697, 0.0136], ["C", 0.8327, 0.5011, 0.0119], ["C", 0.0002, 0.8365, 0.0123], ["C", 0.9996, 0.3356, 0.0133], ["Si", 0.1659, 0.666, 0.0534], ["Si", 0.3333, 0.0002, 0.0535], ["Si", 0.1663, 0.1667, 0.0534], ["Si", 0.3337, 0.4998, 0.0542], ["Si", 0.4994, 0.8326, 0.0539], ["Si", 0.4997, 0.3323, 0.054], ["Si", 0.6671, 0.6669, 0.054], ["Si", 0.8329, 0.9991, 0.0541], ["Si", 0.6663, 0.1677, 0.054], ["Si", 0.8334, 0.5001, 0.053], ["Si", 1.0, 0.8341, 0.0533], ["Si", 1.0, 0.3344, 0.0538], ["C", 0.1667, 0.5, 0.0673], ["C", 0.3333, 0.8333, 0.0673], ["C", 0.1667, 1.0, 0.0673], ["C", 0.3333, 0.3333, 0.0673], ["C", 0.5, 0.6667, 0.0673], ["C", 0.5, 0.1667, 0.0673], ["C", 0.6667, 0.5, 0.0673], ["C", 0.8333, 0.8333, 0.0673], ["C", 0.6667, 1.0, 0.0673], ["C", 0.8333, 0.3333, 0.0673], ["C", 0.0, 0.6667, 0.0673], ["C", 0.0, 0.1667, 0.0673], ["Si", 0.1667, 0.5, 0.1079], ["Si", 0.3333, 0.8333, 0.1079], ["Si", 0.1667, 1.0, 0.1079], ["Si", 0.3333, 0.3333, 0.1079], ["Si", 0.5, 0.6667, 0.1079], ["Si", 0.5, 0.1667, 0.1079], ["Si", 0.6667, 0.5, 0.1079], ["Si", 0.8333, 0.8333, 0.1079], ["Si", 0.6667, 1.0, 0.1079], ["Si", 0.8333, 0.3333, 0.1079], ["Si", 0.0, 0.6667, 0.1079], ["Si", 0.0, 0.1667, 0.1079], ["C", 0.1667, 0.6667, 0.1214], ["C", 0.3333, 0.0, 0.1214], ["C", 0.1667, 0.1667, 0.1214], ["C", 0.3333, 0.5, 0.1214], ["C", 0.5, 0.8333, 0.1214], ["C", 0.5, 0.3333, 0.1214], ["C", 0.6667, 0.6667, 0.1214], ["C", 0.8333, 0.0, 0.1214], ["C", 0.6667, 0.1667, 0.1214], ["C", 0.8333, 0.5, 0.1214], ["C", 0.0, 0.8333, 0.1214], ["C", 0.0, 0.3333, 0.1214], ["Si", 0.1667, 0.6667, 0.1619], ["Si", 0.3333, 0.0, 0.1619], ["Si", 0.1667, 0.1667, 0.1619], ["Si", 0.3333, 0.5, 0.1619], ["Si", 0.5, 0.8333, 0.1619], ["Si", 0.5, 0.3333, 0.1619], ["Si", 0.6667, 0.6667, 0.1619], ["Si", 0.8333, 0.0, 0.1619], ["Si", 0.6667, 0.1667, 0.1619], ["Si", 0.8333, 0.5, 0.1619], ["Si", 0.0, 0.8333, 0.1619], ["Si", 0.0, 0.3333, 0.1619], ["C", 1.0, 0.5, 0.1753], ["C", 0.1667, 0.8333, 0.1753], ["C", 0.0, 0.0, 0.1753], ["C", 0.1667, 0.3333, 0.1753], ["C", 0.3333, 0.6667, 0.1753], ["C", 0.3333, 0.1667, 0.1753], ["C", 0.5, 0.5, 0.1753], ["C", 0.6667, 0.8333, 0.1753], ["C", 0.5, 1.0, 0.1753], ["C", 0.6667, 0.3333, 0.1753], ["C", 0.8333, 0.6667, 0.1753], ["C", 0.8333, 0.1667, 0.1753], ["Si", 1.0, 0.5, 0.2159], ["Si", 0.1667, 0.8333, 0.2159], ["Si", 0.0, 0.0, 0.2159], ["Si", 0.1667, 0.3333, 0.2159], ["Si", 0.3333, 0.6667, 0.2159], ["Si", 0.3333, 0.1667, 0.2159], ["Si", 0.5, 0.5, 0.2159], ["Si", 0.6667, 0.8333, 0.2159], ["Si", 0.5, 1.0, 0.2159], ["Si", 0.6667, 0.3333, 0.2159], ["Si", 0.8333, 0.6667, 0.2159], ["Si", 0.8333, 0.1667, 0.2159], ["C", 0.1667, 0.6667, 0.2294], ["C", 0.3333, 0.0, 0.2294], ["C", 0.1667, 0.1667, 0.2294], ["C", 0.3333, 0.5, 0.2294], ["C", 0.5, 0.8333, 0.2294], ["C", 0.5, 0.3333, 0.2294], ["C", 0.6667, 0.6667, 0.2294], ["C", 0.8333, 0.0, 0.2294], ["C", 0.6667, 0.1667, 0.2294], ["C", 0.8333, 0.5, 0.2294], ["C", 0.0, 0.8333, 0.2294], ["C", 0.0, 0.3333, 0.2294], ["H", 0.1667, 0.6667, 0.2523], ["H", 0.3333, 0.0, 0.2523], ["H", 0.1667, 0.1667, 0.2523], ["H", 0.3333, 0.5, 0.2523], ["H", 0.5, 0.8333, 0.2523], ["H", 0.5, 0.3333, 0.2523], ["H", 0.6667, 0.6667, 0.2523], ["H", 0.8333, 0.0, 0.2523], ["H", 0.6667, 0.1667, 0.2523], ["H", 0.8333, 0.5, 0.2523], ["H", 0.0, 0.8333, 0.2523], ["H", 0.0, 0.3333, 0.2523], ["N", 0.1448, 0.2981, 0.6813], ["O", 0.667, 0.8317, 0.9642], ["Al", 0.5249, 0.3632, 0.7617], ["O", 0.5183, 0.4963, 0.9667], ["O", 0.5912, 0.9213, 0.7028], ["Al", 0.3553, 0.7294, 0.8262], ["O", 0.1709, 0.3599, 0.9651], ["Al", 0.4985, 0.8829, 0.7705], ["O", 0.0431, 0.9677, 0.7838], ["N", 0.7899, 0.3534, 0.6821], ["O", 0.8813, 0.1532, 0.7251], ["O", 0.6663, 0.8294, 0.6223], ["O", 0.928, 0.4903, 0.844], ["O", 0.8538, 0.1607, 0.6232], ["Al", 0.5817, 0.4227, 0.7083], ["O", 0.4948, 0.6776, 0.8253], ["O", 0.8622, 0.8847, 0.7376], ["O", 0.7091, 0.604, 0.6982], ["N", 0.7392, 0.9487, 0.8602], ["O", 0.3603, 0.891, 0.6727], ["Al", 0.7891, 0.5513, 0.7652], ["O", 0.147, 0.2253, 0.7472], ["Y", 0.3564, 0.9944, 0.9391], ["O", 0.0044, 0.5013, 0.6251], ["N", 0.4874, 0.904, 0.8105], ["Y", 0.4721, 0.1453, 0.653], ["Al", 0.2936, 0.7697, 0.8929], ["N", 0.4682, 0.9431, 0.8958], ["Al", 0.5085, 0.5984, 0.7914], ["Al", 0.5235, 0.1377, 0.8836], ["N", 0.9974, 0.4949, 0.9595], ["Y", 0.9888, 0.6775, 0.9356], ["O", 0.0277, 0.2744, 0.7953], ["O", 0.1552, 0.5233, 0.7542], ["O", 0.6547, 0.3141, 0.6228], ["Al", 0.9794, 0.8248, 0.6419], ["O", 0.6536, 0.0636, 0.7666], ["Y", 0.1775, 0.2124, 0.9335], ["O", 0.4618, 0.0979, 0.7142], ["O", 0.7898, 0.8864, 0.8051], ["Y", 0.8739, 0.0789, 0.7685], ["Al", 0.3375, 0.041, 0.7448], ["Al", 0.8373, 0.4007, 0.8738], ["O", 0.4396, 0.6263, 0.6866], ["O", 0.8262, 0.1558, 0.9668], ["Y", 0.2436, 0.429, 0.722], ["Y", 0.1692, 0.6958, 0.6558], ["O", 0.3385, 0.6697, 0.6263], ["Al", 0.491, 0.3327, 0.944], ["Al", 0.1613, 0.6846, 0.7429], ["O", 0.4531, 0.425, 0.7324], ["N", 0.3426, 0.859, 0.7464], ["Al", 0.6476, 0.8668, 0.8278], ["Y", 0.2052, 0.2043, 0.7909], ["Al", 0.0741, 0.6536, 0.8349], ["Y", 0.9466, 0.32, 0.6551], ["O", 0.5136, 0.9994, 0.9656], ["Y", 0.1822, 0.9794, 0.866], ["Y", 0.8059, 0.2945, 0.9337], ["Y", 0.5311, 0.8403, 0.6526], ["Al", 0.8123, 0.9974, 0.9512], ["Al", 0.6578, 0.9997, 0.8882], ["O", 0.8628, 0.4925, 0.9053], ["Y", 0.4738, 0.6265, 0.9365], ["N", 0.6924, 0.3975, 0.7393], ["O", 0.5271, 0.7315, 0.7636], ["Y", 0.6278, 0.7399, 0.7197], ["O", 0.0187, 0.9564, 0.6705], ["O", 0.1673, 0.8332, 0.9645], ["O", 0.7872, 0.0326, 0.9158], ["N", 0.9777, 0.6763, 0.7542], ["Y", 0.1183, 0.1429, 0.6411], ["O", 0.246, 0.7348, 0.8554], ["Al", 0.9588, 0.907, 0.8175], ["N", 0.4069, 0.1748, 0.7759], ["O", 0.2654, 0.6174, 0.9132], ["O", 0.9741, 0.9577, 0.618], ["O", 0.3299, 0.6448, 0.9654], ["O", 0.5079, 0.9987, 0.6237], ["O", 0.419, 0.12, 0.8516], ["O", 0.0709, 0.0695, 0.837], ["O", 0.1713, 0.3547, 0.6223], ["O", 0.0384, 0.3207, 0.9151], ["O", 0.8388, 0.6814, 0.6202], ["O", 0.0322, 0.7975, 0.8329], ["Y", 0.0362, 0.0823, 0.7092], ["O", 0.5022, 0.3559, 0.6747], ["Al", 0.1416, 0.4787, 0.9401], ["Y", 0.3663, 0.4543, 0.6539], ["N", 0.3256, 0.1738, 0.6264], ["O", 0.6524, 0.3337, 0.963], ["O", 0.3963, 0.4041, 0.921], ["O", 0.0996, 0.0722, 0.8954], ["O", 0.8367, 0.678, 0.9638], ["Y", 0.7215, 0.502, 0.6496], ["Al", 0.0059, 0.8627, 0.7524], ["Al", 0.1557, 0.4571, 0.7885], ["O", 0.3229, 0.4523, 0.7905], ["O", 0.1405, 0.8314, 0.6234], ["O", 0.1719, 0.8331, 0.9031], ["O", 0.9826, 0.0174, 0.9628], ["N", 0.333, 0.1743, 0.9617], ["N", 0.7218, 0.2085, 0.8787], ["Al", 0.4207, 0.9125, 0.7083], ["O", 0.1816, 0.6109, 0.8094], ["N", 0.6317, 0.5277, 0.7846], ["Y", 0.9543, 0.1294, 0.8749], ["O", 0.1384, 0.6374, 0.705], ["Y", 0.5306, 0.1279, 0.8111], ["Y", 0.7072, 0.195, 0.7206], ["Y", 0.9027, 0.5662, 0.7062], ["O", 0.532, 0.5097, 0.6223], ["O", 0.1602, 0.9762, 0.7317], ["O", 0.9589, 0.6801, 0.6659], ["O", 0.4987, 0.2149, 0.9145]]}, "definitions": "The barrier for holes is the channel's valence edge less the insulator's, and that for electrons is the insulator's conduction edge less the channel's. By our own rule, the glass's valence edge passes over one filled level for every 20 anions, which in oxides usually puts it 0.2 to 0.7 eV under the highest, and with nitrogen can put it further. Its conduction edge passes over up to as many empty levels that are spread over fewer than ten atoms.", "run_times": ["r²SCAN and HSE06 on the channel's crystal (8 atoms): 8 s on 16 vCPUs (Intel Xeon).", "melt, quench and vibrations of the glass with PET-MAD, 6 runs (109 atoms): 2,263 to 2,664 s each on 4 vCPUs (AMD EPYC).", "r²SCAN relaxation of the glass in the DFT code, 6 runs (109 atoms): 154 to 628 s each on 16 vCPUs (AMD EPYC, Intel Xeon).", "levels of the glass in the DFT code, once with HSE06 and twice with dielectric-dependent PBE0, 6 runs (109 atoms): 159 to 283 s each on 16 vCPUs (AMD EPYC).", "melt and quench of the insulator on the channel with PET-MAD, 10 runs (283 atoms): 1,010 to 1,632 s each on 16 vCPUs (AMD EPYC, Intel Xeon).", "r²SCAN relaxation of the stack in the DFT code, 10 runs (379 atoms): 180 to 387 s each on 16 vCPUs (AMD EPYC, Intel Xeon)."]}